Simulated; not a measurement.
{"formula": "CsKSnF6", "space_group": "P312", "property": "Bader charges", "method": {"name": "r²SCAN, with Bader's analysis of the density", "program": "our DFT code", "known_error": "In our tests on over 100 crystals, our DFT code's and VASP's mean charges of an element differed by 0.01 e in the median, and by about 0.3 e at most, in perchlorates, where our DFT code's match a calculation with all the electrons."}, "notes": ["A Bader charge is not an oxidation state: in a salt it's usually smaller, and in an alloy it also counts how the atoms share the space.", "Our own script averages the atoms' charges, and gives any maximum of the density on a bond between two like atoms of a non-metal or metalloid to those atoms.", "The values leave out spin–orbit coupling.", "The remaining notes are on the crystal's structure and ground state.", "The gap of a halide in r²SCAN is typically 25 to 35% too narrow, by our tests."], "structure": {"cell": {"a": 6.386, "c": 5.819}, "sites": [["Cs", "1a", 0, 0, 0], ["K", "1d", "1/3", "2/3", 0.5], ["Sn", "1f", "2/3", "1/3", 0.5], ["F", "6l", 0.4143, 0.0741, 0.6918]], "relaxed_in": "r²SCAN", "starting_structure": "a calculated one from the Alexandria database"}, "values": {"mean_charges_e": {"Cs": 0.95, "K": 0.91, "Sn": 2.82, "F": -0.78}, "mean_basin_volumes_Å3": {"Cs": 38.3, "K": 20.0, "Sn": 9.3, "F": 18.0}}, "ground_state": {"method": "r²SCAN", "program": "our DFT code", "energy_above_hull_meV_per_atom": 37, "magnetic_order": "none"}, "notes_on_the_results": {"notes": ["The basins leave out 15% of the cell, where the density is under 0.001 electrons per bohr³."]}, "run_times": {"this_property": ["Our DFT code, r²SCAN single point with Bader charges (9 atoms, 252 k-points): 24 s on 4 vCPUs (Intel Xeon)."]}}